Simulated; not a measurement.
{"material": "NiSi on AlGaN₂(0001)", "family": "contacts to nitride semiconductors", "design": {"semiconductor": "AlGaN2", "face": "(0001)", "contact": "NiSi"}, "name": "NiSi on AlGaN₂(0001)", "semiconductor": "AlGaN2", "semiconductor_face": "(0001)", "contact": "NiSi", "contact_structure": "MnP type", "contact_space_group": "Pnma", "spin": "none, so any magnetic order is left out", "terminating_element": null, "segregated_element": null, "method": "Periodic cells of alternating semiconductor and contact, each with two interfaces and its own orientation of the contact, which takes the strain. The learned potential PET-MAD chose each cell's endings and arrangement. Our DFT code then relaxed all but the semiconductor's middle in r²SCAN (PAW, 480 eV). A barrier joins r²SCAN's Fermi level to the bulk's HSE06 band edges through the electrostatic potential in that middle, with spin–orbit coupling in the valence edge. It is the named face's, and the interface energy is the mean of that face's and the opposite one's. The interface energy is against the bulk semiconductor and the strained contact, whose strain energy is the learned potential's, at the chemical potentials given, which are in the middle of any range that is left free, and against the pure element for any added atoms. That with no reservoir has each cell at the potentials that favour it least, of those that the two crystals allow with the difference between the two mixed elements held as given. A relaxation has settled once its forces are under 0.12 eV/Å and the next step promises under 0.03 eV, or once they are under 0.35 eV/Å and two steps have gained under 0.03 eV.", "check_against_measurements": {"summary": "This method failed its comparison with measurements on such contacts. Against published electron barriers of 13 contacts on GaN and AlN, it was 1.16 eV off (root mean square), though studies of n-type and p-type layers differ by more than that among themselves. Within one study, the difference between two contacts was 1.00 eV off, which is worse than the 0.42 eV of predicting none. AlGaN₂, BN, most compounds and interface energies are unchecked. That comparison came before the search was made to favour stoichiometric faces, and a rerun of most of its cases was still worse than predicting none. The calculated gaps of GaN and AlN are 3.15 and 5.61 eV, against a measured 3.43 (Liu et al., MRS Proceedings) and 6.02 (Physical Review B 82, 075208, 2010). So these values are this method's, and aren't known to be a real contact's.", "properties": {}}, "notes": ["across this face the ordered alloy is a stack of pure planes, and each face is tried with only three of its four endings, so which parent compound's layer the contact meets, and a surplus of up to a plane, needn't be a preference", "on this polar face the barrier is rough, as the potential's slope in the semiconductor's middle is followed in a straight line to the face", "every interface is clean and at 0 K; the search lets the outer 3 to 4 Å of each crystal mix, which for a reactive metal can take up most or all of the contact, as that may be only 11 Å thick", "the search is short and can miss the lowest arrangement, and the barriers have no image lowering or band bending", "the k-mesh is shifted to leave out the zone's centre, so states at a band's very edge aren't sampled; a negative barrier means that the Fermi level lies in the band, and its size is rough", "VASP supplied the band edges' small steps from the k-mesh to the true extrema, and the spin–orbit shift", "the two mixed elements' chemical potentials differ as the energies of formation of AlN and GaN do, or as nearly as the contact allows", "in choosing the cells, any more or less N than a stoichiometric face has was priced at whichever end of the semiconductor's range of chemical potentials favours it least", "AlGaN₂ is an ordered crystal, which stands for the alloy with equal parts", "the search could add or remove outer atoms, so the element that meets the contact needn't be the one that usually ends this face"], "electron_barrier_eV": 1.71, "hole_barrier_eV": 2.48, "hse06_band_gap_eV": 4.18, "interface_energy_J_per_m2": 1.5, "interface_energy_with_no_reservoir_J_per_m2": 1.77, "values_are": "means over the cells", "cells_without_a_result": 0, "barrier_standard_error_eV": 0.14, "barrier_standard_error_is": "from these cells' scatter", "chemical_potentials_against_the_elements_eV": {"Al": -2.6, "Ga": -0.65, "N": -0.65, "Ni": -0.48, "Si": -0.48}, "cells": [{"contact_face": "(001)", "contact_strains_percent": [6.7, -6.0], "area_angstrom2": 34.3, "formula": "Al16Ga20N36Ni20Si18", "electron_barrier_eV": 1.63, "hole_barrier_eV": 2.56, "interface_energy_J_per_m2": 1.49, "rough_electron_barrier_at_the_opposite_face_eV": 1.62, "k_mesh": [6, 6, 1], "largest_force_eV_per_angstrom": 0.009, "relaxation_settled": true, "thickest_mixed_layer_angstrom": 0.0, "contact_atoms": 38, "contact_atoms_over_3.6_angstrom_from_the_semiconductors": 26, "structure_from_the_learned_potential": {"lattice_angstrom": [[6.291, 0.0, 0.0], [-3.145, 5.448, 0.0], [-0.478, 1.546, 36.696]], "species": ["Si", "Si", "Si", "Si", "Ni", "Ni", "Ni", "Ni", "Si", "Si", "N", "N", "N", "N", "Ga", "Ga", "Ga", "Ga", "N", "N", "N", "N", "Al", "Al", "Al", "Al", "N", "N", "N", "N", "Ga", "Ga", "Ga", "Ga", "N", "N", "N", "N", "Al", "Al", "Al", "Al", "N", "N", "N", "N", "Ga", "Ga", "Ga", "Ga", "N", "N", "N", "N", "Al", "Al", "Al", "Al", "N", "N", "N", "N", "Ga", "Ga", "Ga", "Ga", "N", "N", "N", "N", "Al", "Al", "Al", "Al", "N", "N", "N", "N", "Ga", "Ga", "Ga", "Ga", "Ni", "Ni", "Ni", "Ni", "Si", "Si", "Si", "Si", "Ni", "Ni", "Ni", "Ni", "Si", "Si", "Si", "Si", "Ni", "Ni", "Ni", "Ni", "Si", "Si", "Si", "Si", "Ni", "Ni", "Ni", "Ni"], "cartesian_positions_angstrom": [[1.998, 4.784, -14.811], [3.571, 2.06, -14.811], [-1.828, 4.392, -13.898], [-0.254, 1.669, -13.897], [0.425, 3.879, -13.495], [2.0, 1.152, -13.495], [2.707, 5.192, -12.581], [4.279, 2.469, -12.581], [1.972, 2.954, -12.17], [3.547, 0.232, -12.169], [4.687, 2.704, -10.595], [3.115, 5.428, -10.595], [3.173, 0.016, -10.472], [1.6, 2.74, -10.473], [-1.609, 4.518, -9.958], [-0.036, 1.793, -9.958], [3.188, 1.841, -9.767], [1.616, 4.564, -9.767], [-1.572, 4.54, -7.95], [0.0, 1.816, -7.949], [3.144, 1.815, -7.858], [1.572, 4.538, -7.858], [-1.557, 2.733, -7.325], [0.016, 0.009, -7.325], [-0.017, 5.438, -7.305], [1.556, 2.714, -7.305], [0.003, 0.003, -5.436], [-1.569, 2.727, -5.436], [3.14, -0.002, -5.426], [1.568, 2.722, -5.426], [1.574, 4.542, -4.76], [3.146, 1.818, -4.76], [-1.575, 4.54, -4.753], [-0.002, 1.816, -4.753], [1.573, 4.54, -2.798], [3.145, 1.816, -2.798], [-1.573, 4.54, -2.798], [0.0, 1.816, -2.798], [0.0, 0.0, -2.226], [-1.573, 2.724, -2.226], [3.145, 0.0, -2.226], [1.573, 2.724, -2.226], [0.0, 0.0, -0.334], [-1.573, 2.724, -0.334], [3.145, 0.0, -0.334], [1.573, 2.724, -0.334], [1.573, 4.54, 0.334], [3.145, 1.816, 0.334], [-1.573, 4.54, 0.334], [0.0, 1.816, 0.334], [1.573, 4.54, 2.3], [3.145, 1.816, 2.3], [-1.573, 4.54, 2.3], [0.0, 1.816, 2.3], [0.0, 0.0, 2.872], [-1.573, 2.724, 2.872], [3.145, 0.0, 2.872], [1.573, 2.724, 2.872], [-0.004, -0.001, 4.775], [-1.577, 2.723, 4.775], [3.147, 0.002, 4.773], [1.574, 2.726, 4.773], [1.569, 4.54, 5.427], [3.142, 1.816, 5.427], [-1.571, 4.543, 5.416], [0.002, 1.819, 5.416], [-1.566, 4.544, 7.387], [0.006, 1.82, 7.387], [1.567, 4.537, 7.417], [3.14, 1.813, 7.417], [-1.564, 2.73, 7.93], [0.008, 0.006, 7.93], [-0.008, 5.444, 7.963], [1.565, 2.72, 7.963], [-1.558, 2.734, 9.812], [0.014, 0.01, 9.812], [-0.015, 5.442, 9.903], [1.558, 2.718, 9.903], [3.199, 1.85, 10.479], [1.626, 4.574, 10.479], [-1.641, 4.503, 10.588], [-0.068, 1.779, 10.588], [3.122, -0.006, 12.126], [1.549, 2.718, 12.126], [3.861, 4.056, 12.867], [5.435, 1.33, 12.867], [3.257, 1.889, 13.366], [1.683, 4.612, 13.366], [-0.868, 4.956, 14.186], [0.706, 2.231, 14.186], [-1.551, 2.744, 14.925], [0.021, 0.02, 14.925], [0.806, 4.104, 15.558], [2.379, 1.381, 15.558], [4.65, 0.875, 16.237], [3.077, 3.598, 16.237], [0.866, 0.507, 17.059], [-0.707, 3.231, 17.059], [1.559, 2.723, 17.702], [3.132, -0.001, 17.702], [5.487, 1.359, 18.415], [3.914, 4.083, 18.415], [1.647, 4.59, 19.063], [3.22, 1.866, 19.063], [0.716, 2.236, 19.877], [-0.856, 4.96, 19.877], [0.026, 0.02, 20.545], [-1.546, 2.744, 20.545], [0.785, 4.091, 21.197], [2.358, 1.367, 21.196]]}, "structure_relaxed_in_r2scan": {"lattice_angstrom": [[6.291, 0.0, 0.0], [-3.145, 5.448, 0.0], [-0.491, 1.537, 36.723]], "species": ["Si", "Si", "Si", "Si", "Ni", "Ni", "Ni", "Ni", "Si", "Si", "N", "N", "N", "N", "Ga", "Ga", "Ga", "Ga", "N", "N", "N", "N", "Al", "Al", "Al", "Al", "N", "N", "N", "N", "Ga", "Ga", "Ga", "Ga", "N", "N", "N", "N", "Al", "Al", "Al", "Al", "N", "N", "N", "N", "Ga", "Ga", "Ga", "Ga", "N", "N", "N", "N", "Al", "Al", "Al", "Al", "N", "N", "N", "N", "Ga", "Ga", "Ga", "Ga", "N", "N", "N", "N", "Al", "Al", "Al", "Al", "N", "N", "N", "N", "Ga", "Ga", "Ga", "Ga", "Ni", "Ni", "Ni", "Ni", "Si", "Si", "Si", "Si", "Ni", "Ni", "Ni", "Ni", "Si", "Si", "Si", "Si", "Ni", "Ni", "Ni", "Ni", "Si", "Si", "Si", "Si", "Ni", "Ni", "Ni", "Ni"], "cartesian_positions_angstrom": [[2.001, 4.783, -14.813], [3.574, 2.059, -14.813], [-1.818, 4.395, -13.892], [-0.245, 1.672, -13.891], [0.428, 3.879, -13.491], [2.002, 1.154, -13.491], [2.699, 5.187, -12.577], [4.271, 2.464, -12.577], [1.973, 2.953, -12.17], [3.546, 0.23, -12.17], [4.686, 2.704, -10.563], [3.114, 5.428, -10.563], [3.179, 0.018, -10.461], [1.606, 2.742, -10.462], [-1.608, 4.518, -9.963], [-0.035, 1.794, -9.963], [3.186, 1.838, -9.764], [1.614, 4.562, -9.764], [-1.57, 4.54, -7.936], [0.003, 1.816, -7.936], [3.144, 1.814, -7.844], [1.572, 4.538, -7.844], [-1.556, 2.733, -7.329], [0.017, 0.009, -7.329], [-0.015, 5.438, -7.304], [1.558, 2.714, -7.304], [0.005, 0.002, -5.429], [-1.567, 2.726, -5.429], [3.142, -0.003, -5.415], [1.569, 2.721, -5.415], [1.576, 4.541, -4.764], [3.148, 1.817, -4.764], [-1.574, 4.538, -4.757], [-0.001, 1.814, -4.757], [1.573, 4.54, -2.798], [3.145, 1.816, -2.798], [-1.573, 4.54, -2.798], [0.0, 1.816, -2.798], [0.0, 0.0, -2.226], [-1.573, 2.724, -2.226], [3.145, 0.0, -2.226], [1.573, 2.724, -2.226], [0.0, 0.0, -0.334], [-1.573, 2.724, -0.334], [3.145, 0.0, -0.334], [1.573, 2.724, -0.334], [1.573, 4.54, 0.334], [3.145, 1.816, 0.334], [-1.573, 4.54, 0.334], [0.0, 1.816, 0.334], [1.573, 4.54, 2.3], [3.145, 1.816, 2.3], [-1.573, 4.54, 2.3], [0.0, 1.816, 2.3], [0.0, 0.0, 2.872], [-1.573, 2.724, 2.872], [3.145, 0.0, 2.872], [1.573, 2.724, 2.872], [-0.005, -0.003, 4.767], [-1.578, 2.721, 4.767], [3.146, 0.001, 4.764], [1.573, 2.725, 4.764], [1.566, 4.537, 5.434], [3.139, 1.813, 5.434], [-1.572, 4.541, 5.42], [0.001, 1.817, 5.42], [-1.571, 4.542, 7.375], [0.002, 1.818, 7.375], [1.56, 4.534, 7.404], [3.132, 1.81, 7.404], [-1.57, 2.726, 7.942], [0.002, 0.002, 7.942], [-0.015, 5.441, 7.986], [1.558, 2.717, 7.986], [-1.562, 2.731, 9.807], [0.01, 0.007, 9.807], [-0.017, 5.44, 9.904], [1.555, 2.716, 9.904], [3.199, 1.848, 10.501], [1.626, 4.572, 10.501], [-1.651, 4.496, 10.63], [-0.078, 1.772, 10.63], [3.144, 0.0, 12.14], [1.572, 2.724, 12.14], [3.871, 4.053, 12.886], [5.444, 1.329, 12.886], [3.291, 1.901, 13.381], [1.718, 4.625, 13.381], [-0.867, 4.952, 14.187], [0.706, 2.228, 14.187], [-1.545, 2.747, 14.959], [0.028, 0.023, 14.959], [0.811, 4.104, 15.565], [2.384, 1.38, 15.565], [4.65, 0.877, 16.258], [3.078, 3.601, 16.258], [0.864, 0.505, 17.078], [-0.709, 3.229, 17.079], [1.555, 2.718, 17.715], [3.128, -0.006, 17.715], [5.482, 1.356, 18.443], [3.909, 4.08, 18.443], [1.644, 4.584, 19.086], [3.217, 1.86, 19.086], [0.715, 2.233, 19.898], [-0.858, 4.957, 19.898], [0.026, 0.016, 20.583], [-1.547, 2.74, 20.583], [0.784, 4.088, 21.21], [2.357, 1.364, 21.21]]}}, {"contact_face": "(100)", "contact_strains_percent": [-2.2, -6.0], "area_angstrom2": 34.3, "formula": "Al16Ga20N36Ni21Si19", "electron_barrier_eV": 1.88, "hole_barrier_eV": 2.31, "interface_energy_J_per_m2": 1.49, "rough_electron_barrier_at_the_opposite_face_eV": 0.72, "k_mesh": [6, 6, 1], "largest_force_eV_per_angstrom": 0.097, "relaxation_settled": true, "thickest_mixed_layer_angstrom": 0.0, "contact_atoms": 40, "contact_atoms_over_3.6_angstrom_from_the_semiconductors": 26, "structure_from_the_learned_potential": {"lattice_angstrom": [[6.291, 0.0, 0.0], [-3.145, 5.448, 0.0], [1.782, 1.105, 36.914]], "species": ["Si", "Si", "Ni", "Ni", "Ni", "Ni", "Si", "Ni", "Si", "Si", "N", "N", "N", "N", "Ga", "Ga", "Ga", "Ga", "N", "N", "N", "N", "Al", "Al", "Al", "Al", "N", "N", "N", "N", "Ga", "Ga", "Ga", "Ga", "N", "N", "N", "N", "Al", "Al", "Al", "Al", "N", "N", "N", "N", "Ga", "Ga", "Ga", "Ga", "N", "N", "N", "N", "Al", "Al", "Al", "Al", "N", "N", "N", "N", "Ga", "Ga", "Ga", "Ga", "N", "N", "N", "N", "Al", "Al", "Al", "Al", "N", "N", "N", "N", "Ga", "Ga", "Ga", "Ga", "Ni", "Ni", "Ni", "Ni", "Si", "Si", "Si", "Si", "Ni", "Ni", "Ni", "Ni", "Si", "Si", "Si", "Si", "Ni", "Ni", "Ni", "Ni", "Si", "Si", "Si", "Si", "Ni", "Ni", "Ni", "Ni", "Si", "Si"], "cartesian_positions_angstrom": [[-0.127, 5.365, -14.813], [1.472, 2.669, -14.597], [-0.402, 1.572, -13.987], [-1.99, 4.314, -13.731], [3.408, 1.823, -13.668], [1.74, 4.758, -13.677], [-0.131, 5.242, -12.384], [1.102, 2.523, -12.36], [0.252, 0.294, -12.271], [-1.228, 2.789, -12.276], [-0.022, 5.425, -10.592], [0.011, 0.025, -10.532], [-1.56, 2.715, -10.529], [1.568, 2.724, -10.492], [3.12, 1.816, -9.912], [1.576, 4.519, -9.898], [-1.578, 4.533, -9.819], [0.035, 1.841, -9.785], [3.152, 1.808, -7.939], [1.575, 4.55, -7.933], [-1.575, 4.537, -7.902], [-0.006, 1.813, -7.869], [1.582, 2.728, -7.32], [0.009, 5.453, -7.314], [4.708, 2.715, -7.298], [3.136, 5.445, -7.296], [-0.002, -0.002, -5.427], [-1.578, 2.725, -5.429], [3.145, 0.001, -5.439], [1.575, 2.727, -5.441], [1.57, 4.539, -4.748], [3.142, 1.816, -4.747], [-1.572, 4.541, -4.748], [0.001, 1.819, -4.752], [1.573, 4.54, -2.798], [3.145, 1.816, -2.798], [-1.573, 4.54, -2.798], [0.0, 1.816, -2.798], [0.0, 0.0, -2.226], [-1.573, 2.724, -2.226], [3.145, 0.0, -2.226], [1.573, 2.724, -2.226], [0.0, 0.0, -0.334], [-1.573, 2.724, -0.334], [3.145, 0.0, -0.334], [1.573, 2.724, -0.334], [1.573, 4.54, 0.334], [3.145, 1.816, 0.334], [-1.573, 4.54, 0.334], [0.0, 1.816, 0.334], [1.573, 4.54, 2.3], [3.145, 1.816, 2.3], [-1.573, 4.54, 2.3], [0.0, 1.816, 2.3], [0.0, 0.0, 2.872], [-1.573, 2.724, 2.872], [3.145, 0.0, 2.872], [1.573, 2.724, 2.872], [0.0, 0.003, 4.77], [-1.576, 2.725, 4.772], [3.146, -0.001, 4.77], [1.573, 2.725, 4.771], [1.575, 4.542, 5.424], [3.144, 1.814, 5.425], [-1.573, 4.542, 5.426], [-0.002, 1.82, 5.423], [-1.573, 4.542, 7.398], [-0.002, 1.825, 7.396], [1.582, 4.541, 7.399], [3.142, 1.807, 7.401], [1.574, 2.726, 7.942], [4.71, 2.728, 7.952], [0.006, 0.011, 7.958], [0.004, 5.436, 7.961], [4.678, 2.726, 9.856], [0.016, 0.043, 9.865], [1.573, 2.73, 9.862], [0.022, 5.404, 9.876], [3.135, 1.77, 10.509], [-0.034, 1.859, 10.525], [1.627, 4.552, 10.546], [-1.587, 4.532, 10.616], [1.6, 2.668, 12.325], [2.405, 0.285, 12.672], [-0.809, 3.201, 12.753], [3.281, 4.496, 12.768], [3.607, 2.076, 13.244], [0.152, 1.274, 13.314], [1.13, 4.638, 13.362], [-1.543, 4.609, 14.453], [2.122, 2.979, 14.92], [3.371, 0.475, 15.124], [5.879, 0.023, 15.154], [4.764, 2.525, 15.222], [0.241, 3.79, 16.051], [1.405, 1.123, 16.023], [4.736, 1.006, 16.905], [3.227, 3.682, 16.734], [1.355, 2.618, 17.803], [-0.262, 5.449, 17.737], [-1.15, 3.064, 17.806], [0.362, 0.243, 17.839], [1.651, 4.648, 18.745], [3.282, 1.998, 18.77], [0.061, 1.928, 19.529], [-1.441, 4.684, 19.496], [1.936, 3.015, 20.448], [3.532, 0.295, 20.438], [4.45, 2.73, 20.554], [2.941, 5.323, 20.52], [0.017, 3.749, 21.445], [1.609, 0.98, 21.417]]}, "structure_relaxed_in_r2scan": {"lattice_angstrom": [[6.291, 0.0, 0.0], [-3.145, 5.448, 0.0], [1.736, 1.068, 36.888]], "species": ["Si", "Si", "Ni", "Ni", "Ni", "Ni", "Si", "Ni", "Si", "Si", "N", "N", "N", "N", "Ga", "Ga", "Ga", "Ga", "N", "N", "N", "N", "Al", "Al", "Al", "Al", "N", "N", "N", "N", "Ga", "Ga", "Ga", "Ga", "N", "N", "N", "N", "Al", "Al", "Al", "Al", "N", "N", "N", "N", "Ga", "Ga", "Ga", "Ga", "N", "N", "N", "N", "Al", "Al", "Al", "Al", "N", "N", "N", "N", "Ga", "Ga", "Ga", "Ga", "N", "N", "N", "N", "Al", "Al", "Al", "Al", "N", "N", "N", "N", "Ga", "Ga", "Ga", "Ga", "Ni", "Ni", "Ni", "Ni", "Si", "Si", "Si", "Si", "Ni", "Ni", "Ni", "Ni", "Si", "Si", "Si", "Si", "Ni", "Ni", "Ni", "Ni", "Si", "Si", "Si", "Si", "Ni", "Ni", "Ni", "Ni", "Si", "Si"], "cartesian_positions_angstrom": [[-0.023, 5.418, -14.806], [1.419, 2.636, -14.572], [-0.452, 1.535, -13.969], [-1.896, 4.38, -13.672], [3.378, 1.897, -13.643], [1.794, 4.692, -13.658], [-0.073, 5.307, -12.4], [1.097, 2.502, -12.349], [0.243, 0.296, -12.26], [-1.236, 2.789, -12.277], [-0.013, 5.428, -10.577], [0.014, 0.023, -10.507], [-1.558, 2.722, -10.511], [1.552, 2.716, -10.447], [3.118, 1.821, -9.922], [1.576, 4.514, -9.906], [-1.57, 4.537, -9.823], [0.025, 1.837, -9.779], [3.152, 1.808, -7.927], [1.574, 4.55, -7.92], [-1.574, 4.539, -7.893], [-0.01, 1.811, -7.85], [1.582, 2.727, -7.331], [0.01, 5.453, -7.318], [4.706, 2.715, -7.302], [3.135, 5.444, -7.3], [-0.0, -0.004, -5.419], [-1.578, 2.725, -5.42], [3.146, -0.0, -5.43], [1.576, 2.726, -5.436], [1.571, 4.537, -4.754], [3.142, 1.815, -4.753], [-1.572, 4.54, -4.752], [0.002, 1.817, -4.759], [1.573, 4.54, -2.798], [3.145, 1.816, -2.798], [-1.573, 4.54, -2.798], [0.0, 1.816, -2.798], [0.0, 0.0, -2.226], [-1.573, 2.724, -2.226], [3.145, 0.0, -2.226], [1.573, 2.724, -2.226], [0.0, 0.0, -0.334], [-1.573, 2.724, -0.334], [3.145, 0.0, -0.334], [1.573, 2.724, -0.334], [1.573, 4.54, 0.334], [3.145, 1.816, 0.334], [-1.573, 4.54, 0.334], [0.0, 1.816, 0.334], [1.573, 4.54, 2.3], [3.145, 1.816, 2.3], [-1.573, 4.54, 2.3], [0.0, 1.816, 2.3], [0.0, 0.0, 2.872], [-1.573, 2.724, 2.872], [3.145, 0.0, 2.872], [1.573, 2.724, 2.872], [0.004, 0.005, 4.761], [-1.574, 2.729, 4.762], [3.147, 0.0, 4.76], [1.575, 2.728, 4.763], [1.577, 4.547, 5.427], [3.147, 1.814, 5.427], [-1.571, 4.544, 5.434], [-0.002, 1.821, 5.426], [-1.57, 4.548, 7.395], [-0.004, 1.83, 7.382], [1.585, 4.553, 7.385], [3.147, 1.811, 7.386], [1.576, 2.734, 7.934], [4.71, 2.732, 7.969], [0.01, 0.019, 7.977], [0.008, 5.443, 7.981], [4.674, 2.729, 9.861], [0.028, 0.062, 9.873], [1.58, 2.743, 9.813], [0.034, 5.412, 9.885], [3.116, 1.786, 10.537], [-0.014, 1.887, 10.548], [1.644, 4.543, 10.573], [-1.576, 4.538, 10.646], [1.585, 2.67, 12.423], [2.397, 0.302, 12.728], [-0.815, 3.224, 12.786], [3.277, 4.531, 12.766], [3.59, 2.112, 13.261], [0.118, 1.295, 13.34], [1.139, 4.65, 13.37], [-1.562, 4.578, 14.472], [2.066, 2.94, 14.955], [3.372, 0.446, 15.14], [5.879, -0.004, 15.156], [4.802, 2.481, 15.213], [0.228, 3.776, 16.057], [1.411, 1.076, 16.037], [4.752, 0.984, 16.922], [3.217, 3.658, 16.723], [1.344, 2.599, 17.782], [-0.263, 5.437, 17.711], [-1.171, 3.058, 17.783], [0.373, 0.198, 17.852], [1.652, 4.629, 18.75], [3.272, 1.985, 18.772], [0.045, 1.907, 19.518], [-1.418, 4.661, 19.49], [1.912, 2.996, 20.44], [3.554, 0.283, 20.437], [4.426, 2.722, 20.57], [2.952, 5.283, 20.533], [-0.009, 3.745, 21.447], [1.615, 0.944, 21.408]]}}, {"contact_face": "(011)", "contact_strains_percent": [6.7, -3.2], "area_angstrom2": 34.3, "formula": "Al16Ga18N36Ni16Si18", "electron_barrier_eV": 1.34, "hole_barrier_eV": 2.84, "interface_energy_J_per_m2": 1.28, "rough_electron_barrier_at_the_opposite_face_eV": 0.26, "k_mesh": [6, 4, 1], "largest_force_eV_per_angstrom": 0.078, "relaxation_settled": true, "thickest_mixed_layer_angstrom": 0.2, "contact_atoms": 34, "contact_atoms_over_3.6_angstrom_from_the_semiconductors": 20, "structure_from_the_learned_potential": {"lattice_angstrom": [[0.0, 5.448, 0.0], [-6.291, 0.0, 0.0], [2.281, 1.756, 34.384]], "species": ["Si", "Si", "Ni", "Ni", "Ni", "Ni", "Si", "Si", "Si", "Si", "N", "N", "N", "N", "Ga", "Ga", "Ga", "Ga", "N", "N", "N", "N", "Al", "Al", "Al", "Al", "N", "N", "N", "N", "Ga", "Ga", "Ga", "Ga", "N", "N", "N", "N", "Al", "Al", "Al", "Al", "N", "N", "N", "N", "Ga", "Ga", "Ga", "Ga", "N", "N", "N", "N", "Al", "Al", "Al", "Al", "N", "N", "N", "N", "Ga", "Ga", "Ga", "Ga", "N", "N", "N", "N", "Al", "Al", "Al", "Al", "N", "N", "N", "N", "Ga", "Si", "Si", "Ga", "Ni", "Ni", "Ni", "Ni", "Si", "Si", "Si", "Si", "Ni", "Ni", "Ni", "Ni", "Si", "Si", "Si", "Si", "Ni", "Ni", "Ni", "Ni", "Si", "Si"], "cartesian_positions_angstrom": [[-4.718, 0.308, -14.678], [-1.562, 5.006, -14.49], [-0.31, 1.388, -13.784], [-3.445, 3.909, -13.742], [-2.82, 1.391, -13.661], [-6.001, 3.909, -13.595], [-1.557, 2.919, -12.561], [-4.706, 2.346, -12.498], [-3.553, 5.456, -12.161], [-5.908, 0.086, -12.147], [-1.569, 2.768, -10.685], [-4.711, 2.685, -10.644], [-3.137, 5.431, -10.453], [-0.021, 0.014, -10.439], [-3.123, 1.845, -9.885], [-0.015, 1.863, -9.869], [-1.574, 4.522, -9.837], [-4.726, 4.481, -9.817], [-3.138, 1.826, -7.944], [-0.005, 1.831, -7.935], [-1.573, 4.53, -7.912], [-4.72, 4.524, -7.901], [-3.144, 0.002, -7.314], [-0.004, 0.003, -7.313], [-4.716, 2.716, -7.296], [-1.574, 2.725, -7.294], [-3.147, 5.452, -5.447], [-4.718, 2.72, -5.436], [-0.002, 0.004, -5.446], [-1.575, 2.723, -5.434], [-4.719, 4.542, -4.748], [-6.292, 1.816, -4.742], [-1.574, 4.544, -4.747], [-3.146, 1.815, -4.741], [-4.718, 4.54, -2.798], [-6.291, 1.816, -2.798], [-1.573, 4.54, -2.798], [-3.145, 1.816, -2.798], [-3.145, 5.448, -2.226], [-4.718, 2.724, -2.226], [0.0, 0.0, -2.226], [-1.573, 2.724, -2.226], [-3.145, 5.448, -0.334], [-4.718, 2.724, -0.334], [0.0, 0.0, -0.334], [-1.573, 2.724, -0.334], [-4.718, 4.54, 0.334], [-6.291, 1.816, 0.334], [-1.573, 4.54, 0.334], [-3.145, 1.816, 0.334], [-4.718, 4.54, 2.3], [-6.291, 1.816, 2.3], [-1.573, 4.54, 2.3], [-3.145, 1.816, 2.3], [-3.145, 5.448, 2.872], [-4.718, 2.724, 2.872], [0.0, 0.0, 2.872], [-1.573, 2.724, 2.872], [-3.148, 5.444, 4.775], [-4.716, 2.73, 4.773], [-0.002, -0.005, 4.781], [-1.575, 2.727, 4.776], [-4.716, 4.541, 5.432], [-6.287, 1.819, 5.401], [-1.578, 4.542, 5.426], [-3.147, 1.811, 5.409], [-6.28, 1.822, 7.371], [-3.146, 1.807, 7.386], [-4.716, 4.539, 7.44], [-1.582, 4.54, 7.429], [-1.567, 2.705, 7.901], [-6.297, 0.019, 7.936], [-4.712, 2.711, 7.927], [-3.148, 0.012, 7.985], [-6.324, 0.119, 9.844], [-1.566, 2.588, 9.815], [-4.696, 2.615, 9.871], [-3.16, 0.116, 9.942], [-1.546, 4.489, 10.62], [-6.26, 1.781, 10.572], [-3.122, 1.875, 10.547], [-4.813, 4.546, 10.651], [-3.118, 0.267, 12.239], [-0.064, 3.106, 12.466], [-5.695, 0.454, 12.721], [-2.629, 2.94, 12.657], [-4.459, 4.1, 13.276], [-1.327, 4.766, 13.271], [-2.656, 1.282, 14.197], [-5.738, 2.069, 14.31], [-4.549, 0.283, 15.044], [-1.376, 3.081, 14.952], [-3.892, 3.035, 15.277], [-0.771, 0.347, 15.276], [-2.667, 4.809, 16.06], [-5.81, 4.025, 16.112], [-4.162, 1.334, 17.017], [-1.006, 2.06, 16.976], [-6.062, 0.336, 17.771], [-2.919, 3.08, 17.7], [-5.458, 2.992, 18.178], [-2.307, 0.374, 18.132], [-4.214, 4.77, 18.78], [-1.076, 4.062, 18.752]]}, "structure_relaxed_in_r2scan": {"lattice_angstrom": [[0.0, 5.448, 0.0], [-6.291, 0.0, 0.0], [2.154, 1.801, 34.434]], "species": ["Si", "Si", "Ni", "Ni", "Ni", "Ni", "Si", "Si", "Si", "Si", "N", "N", "N", "N", "Ga", "Ga", "Ga", "Ga", "N", "N", "N", "N", "Al", "Al", "Al", "Al", "N", "N", "N", "N", "Ga", "Ga", "Ga", "Ga", "N", "N", "N", "N", "Al", "Al", "Al", "Al", "N", "N", "N", "N", "Ga", "Ga", "Ga", "Ga", "N", "N", "N", "N", "Al", "Al", "Al", "Al", "N", "N", "N", "N", "Ga", "Ga", "Ga", "Ga", "N", "N", "N", "N", "Al", "Al", "Al", "Al", "N", "N", "N", "N", "Ga", "Si", "Si", "Ga", "Ni", "Ni", "Ni", "Ni", "Si", "Si", "Si", "Si", "Ni", "Ni", "Ni", "Ni", "Si", "Si", "Si", "Si", "Ni", "Ni", "Ni", "Ni", "Si", "Si"], "cartesian_positions_angstrom": [[-4.696, 0.301, -14.687], [-1.551, 5.01, -14.548], [-0.293, 1.376, -13.784], [-3.432, 3.923, -13.764], [-2.802, 1.394, -13.639], [-6.063, 3.882, -13.542], [-1.584, 2.955, -12.55], [-4.719, 2.303, -12.531], [-3.542, 5.453, -12.155], [-5.893, 0.059, -12.134], [-1.579, 2.76, -10.643], [-4.712, 2.679, -10.613], [-3.137, 5.429, -10.407], [-0.011, 0.017, -10.389], [-3.127, 1.841, -9.888], [-0.017, 1.866, -9.875], [-1.569, 4.519, -9.843], [-4.721, 4.473, -9.825], [-3.141, 1.827, -7.911], [-0.007, 1.834, -7.904], [-1.574, 4.531, -7.886], [-4.72, 4.524, -7.877], [-3.145, 0.003, -7.328], [-0.004, 0.005, -7.328], [-4.718, 2.718, -7.305], [-1.576, 2.727, -7.302], [-3.146, 5.452, -5.432], [-4.718, 2.721, -5.418], [-0.001, 0.005, -5.432], [-1.574, 2.725, -5.416], [-4.719, 4.543, -4.761], [-6.292, 1.816, -4.754], [-1.573, 4.544, -4.759], [-3.146, 1.815, -4.753], [-4.718, 4.54, -2.798], [-6.291, 1.816, -2.798], [-1.573, 4.54, -2.798], [-3.145, 1.816, -2.798], [-3.145, 5.448, -2.226], [-4.718, 2.724, -2.226], [0.0, 0.0, -2.226], [-1.573, 2.724, -2.226], [-3.145, 5.448, -0.334], [-4.718, 2.724, -0.334], [0.0, 0.0, -0.334], [-1.573, 2.724, -0.334], [-4.718, 4.54, 0.334], [-6.291, 1.816, 0.334], [-1.573, 4.54, 0.334], [-3.145, 1.816, 0.334], [-4.718, 4.54, 2.3], [-6.291, 1.816, 2.3], [-1.573, 4.54, 2.3], [-3.145, 1.816, 2.3], [-3.145, 5.448, 2.872], [-4.718, 2.724, 2.872], [0.0, 0.0, 2.872], [-1.573, 2.724, 2.872], [-3.147, 5.435, 4.76], [-4.714, 2.723, 4.756], [0.0, -0.013, 4.765], [-1.573, 2.72, 4.759], [-4.716, 4.533, 5.449], [-6.285, 1.81, 5.413], [-1.577, 4.534, 5.443], [-3.146, 1.802, 5.42], [-6.278, 1.806, 7.353], [-3.146, 1.79, 7.364], [-4.717, 4.523, 7.419], [-1.581, 4.52, 7.41], [-1.567, 2.684, 7.926], [-6.298, 0.004, 7.974], [-4.709, 2.694, 7.956], [-3.148, -0.006, 8.022], [-6.326, 0.112, 9.848], [-1.564, 2.551, 9.808], [-4.68, 2.589, 9.86], [-3.157, 0.099, 9.93], [-1.545, 4.458, 10.702], [-6.254, 1.77, 10.611], [-3.116, 1.855, 10.573], [-4.819, 4.536, 10.736], [-3.151, 0.338, 12.322], [-0.059, 3.213, 12.435], [-5.722, 0.512, 12.743], [-2.649, 3.037, 12.658], [-4.46, 4.162, 13.321], [-1.331, 4.828, 13.282], [-2.64, 1.364, 14.219], [-5.712, 2.148, 14.282], [-4.542, 0.362, 15.07], [-1.366, 3.144, 14.962], [-3.884, 3.079, 15.336], [-0.768, 0.427, 15.279], [-2.652, 4.86, 16.051], [-5.812, 4.092, 16.098], [-4.152, 1.411, 17.049], [-0.99, 2.132, 16.992], [-6.044, 0.37, 17.72], [-2.897, 3.159, 17.732], [-5.463, 3.073, 18.197], [-2.283, 0.447, 18.103], [-4.203, 4.856, 18.834], [-1.082, 4.148, 18.814]]}}, {"contact_face": "(110)", "contact_strains_percent": [3.0, -2.2], "area_angstrom2": 34.3, "formula": "Al16Ga20N36Ni17Si16", "electron_barrier_eV": 1.98, "hole_barrier_eV": 2.2, "interface_energy_J_per_m2": 1.75, "rough_electron_barrier_at_the_opposite_face_eV": 0.72, "k_mesh": [6, 4, 1], "largest_force_eV_per_angstrom": 0.104, "relaxation_settled": true, "thickest_mixed_layer_angstrom": 0.0, "contact_atoms": 33, "contact_atoms_over_3.6_angstrom_from_the_semiconductors": 21, "structure_from_the_learned_potential": {"lattice_angstrom": [[0.0, 5.448, 0.0], [-6.291, 0.0, 0.0], [2.554, -0.985, 34.833]], "species": ["Si", "Si", "Ni", "Ni", "Si", "Ni", "Ni", "Si", "Si", "Si", "N", "N", "N", "N", "Ga", "Ga", "Ga", "Ga", "N", "N", "N", "N", "Al", "Al", "Al", "Al", "N", "N", "N", "N", "Ga", "Ga", "Ga", "Ga", "N", "N", "N", "N", "Al", "Al", "Al", "Al", "N", "N", "N", "N", "Ga", "Ga", "Ga", "Ga", "N", "N", "N", "N", "Al", "Al", "Al", "Al", "N", "N", "N", "N", "Ga", "Ga", "Ga", "Ga", "N", "N", "N", "N", "Al", "Al", "Al", "Al", "N", "N", "N", "N", "Ga", "Ga", "Ga", "Ga", "Ni", "Ni", "Ni", "Si", "Si", "Ni", "Ni", "Si", "Si", "Ni", "Ni", "Si", "Si", "Ni", "Ni", "Si", "Si", "Ni", "Ni", "Si", "Si", "Ni", "Ni"], "cartesian_positions_angstrom": [[-5.873, 2.906, -15.082], [-3.466, 3.824, -14.58], [-4.262, 1.507, -14.005], [-1.069, 4.304, -13.874], [-2.105, 0.879, -13.538], [-0.212, 1.992, -13.196], [-3.406, 4.817, -12.529], [-5.799, 5.367, -12.436], [-4.657, 2.959, -12.248], [-1.933, 2.986, -12.209], [-6.229, 5.437, -10.626], [-3.145, 5.428, -10.551], [-1.619, 2.761, -10.488], [-4.736, 2.725, -10.489], [-0.026, 1.8, -9.893], [-1.564, 4.608, -9.862], [-3.174, 1.754, -9.846], [-4.676, 4.561, -9.798], [-0.008, 1.807, -7.941], [-1.556, 4.551, -7.916], [-3.152, 1.81, -7.905], [-4.72, 4.539, -7.875], [-1.574, 2.727, -7.328], [-4.726, 2.716, -7.311], [-3.137, 5.446, -7.298], [0.0, 0.004, -7.296], [-3.143, 5.447, -5.427], [-4.723, 2.721, -5.436], [-0.001, 0.004, -5.427], [-1.574, 2.726, -5.446], [-4.718, 4.539, -4.75], [-6.295, 1.819, -4.748], [-1.572, 4.538, -4.748], [-3.146, 1.818, -4.752], [-4.718, 4.54, -2.798], [-6.291, 1.816, -2.798], [-1.573, 4.54, -2.798], [-3.145, 1.816, -2.798], [-3.145, 5.448, -2.226], [-4.718, 2.724, -2.226], [0.0, 0.0, -2.226], [-1.573, 2.724, -2.226], [-3.145, 5.448, -0.334], [-4.718, 2.724, -0.334], [0.0, 0.0, -0.334], [-1.573, 2.724, -0.334], [-4.718, 4.54, 0.334], [-6.291, 1.816, 0.334], [-1.573, 4.54, 0.334], [-3.145, 1.816, 0.334], [-4.718, 4.54, 2.3], [-6.291, 1.816, 2.3], [-1.573, 4.54, 2.3], [-3.145, 1.816, 2.3], [-3.145, 5.448, 2.872], [-4.718, 2.724, 2.872], [0.0, 0.0, 2.872], [-1.573, 2.724, 2.872], [-3.147, 5.451, 4.771], [-4.719, 2.724, 4.77], [-0.0, 0.0, 4.775], [-1.574, 2.724, 4.769], [-4.716, 4.538, 5.425], [-6.292, 1.82, 5.424], [-1.576, 4.54, 5.423], [-3.146, 1.819, 5.424], [-3.144, 1.822, 7.398], [-1.578, 4.538, 7.398], [-4.712, 4.536, 7.401], [-6.291, 1.82, 7.4], [-0.001, -0.002, 7.928], [-3.145, 0.013, 7.954], [-4.715, 2.719, 7.961], [-1.574, 2.724, 7.962], [-6.284, 5.426, 9.821], [-3.148, 0.031, 9.859], [-4.721, 2.695, 9.888], [-1.576, 2.724, 9.881], [-4.709, 4.529, 10.496], [-1.582, 4.568, 10.49], [-6.276, 1.782, 10.561], [-3.154, 1.802, 10.635], [-1.559, 2.76, 12.223], [-0.635, 0.478, 12.54], [-4.026, 3.342, 12.605], [-4.766, 0.013, 12.94], [-2.289, 4.62, 13.257], [-3.061, 1.288, 13.712], [-6.269, 3.998, 13.915], [-0.71, 1.875, 14.238], [-4.553, 2.746, 14.734], [-5.308, 0.588, 15.185], [-2.236, 3.312, 15.183], [-2.986, 0.049, 15.641], [-0.492, 4.552, 16.097], [-1.233, 1.281, 16.53], [-4.434, 4.018, 16.633], [-5.224, 1.828, 17.115], [-2.692, 2.747, 17.416], [-3.476, 0.591, 17.929], [-0.366, 3.319, 18.013], [-1.139, 0.068, 18.505], [-4.93, 4.552, 18.946], [-5.702, 1.284, 19.436], [-2.651, 4.028, 19.284]]}, "structure_relaxed_in_r2scan": {"lattice_angstrom": [[0.0, 5.448, 0.0], [-6.291, 0.0, 0.0], [2.48, -1.003, 34.862]], "species": ["Si", "Si", "Ni", "Ni", "Si", "Ni", "Ni", "Si", "Si", "Si", "N", "N", "N", "N", "Ga", "Ga", "Ga", "Ga", "N", "N", "N", "N", "Al", "Al", "Al", "Al", "N", "N", "N", "N", "Ga", "Ga", "Ga", "Ga", "N", "N", "N", "N", "Al", "Al", "Al", "Al", "N", "N", "N", "N", "Ga", "Ga", "Ga", "Ga", "N", "N", "N", "N", "Al", "Al", "Al", "Al", "N", "N", "N", "N", "Ga", "Ga", "Ga", "Ga", "N", "N", "N", "N", "Al", "Al", "Al", "Al", "N", "N", "N", "N", "Ga", "Ga", "Ga", "Ga", "Ni", "Ni", "Ni", "Si", "Si", "Ni", "Ni", "Si", "Si", "Ni", "Ni", "Si", "Si", "Ni", "Ni", "Si", "Si", "Ni", "Ni", "Si", "Si", "Ni", "Ni"], "cartesian_positions_angstrom": [[-5.839, 2.946, -15.08], [-3.435, 3.821, -14.58], [-4.23, 1.555, -14.006], [-1.054, 4.293, -13.872], [-2.087, 0.868, -13.523], [-0.197, 1.997, -13.207], [-3.426, 4.826, -12.526], [-5.82, 5.384, -12.436], [-4.668, 2.974, -12.255], [-1.931, 2.964, -12.22], [-6.228, 5.431, -10.602], [-3.142, 5.432, -10.51], [-1.629, 2.766, -10.476], [-4.737, 2.727, -10.48], [-0.032, 1.801, -9.916], [-1.564, 4.607, -9.864], [-3.179, 1.759, -9.844], [-4.675, 4.56, -9.801], [-0.011, 1.807, -7.939], [-1.558, 4.55, -7.9], [-3.155, 1.812, -7.892], [-4.721, 4.537, -7.864], [-1.575, 2.727, -7.331], [-4.731, 2.716, -7.315], [-3.138, 5.446, -7.304], [-0.001, 0.005, -7.303], [-3.143, 5.447, -5.421], [-4.724, 2.72, -5.428], [-0.0, 0.005, -5.42], [-1.573, 2.725, -5.438], [-4.718, 4.539, -4.756], [-6.296, 1.819, -4.751], [-1.571, 4.539, -4.754], [-3.146, 1.818, -4.757], [-4.718, 4.54, -2.798], [-6.291, 1.816, -2.798], [-1.573, 4.54, -2.798], [-3.145, 1.816, -2.798], [-3.145, 5.448, -2.226], [-4.718, 2.724, -2.226], [0.0, 0.0, -2.226], [-1.573, 2.724, -2.226], [-3.145, 5.448, -0.334], [-4.718, 2.724, -0.334], [0.0, 0.0, -0.334], [-1.573, 2.724, -0.334], [-4.718, 4.54, 0.334], [-6.291, 1.816, 0.334], [-1.573, 4.54, 0.334], [-3.145, 1.816, 0.334], [-4.718, 4.54, 2.3], [-6.291, 1.816, 2.3], [-1.573, 4.54, 2.3], [-3.145, 1.816, 2.3], [-3.145, 5.448, 2.872], [-4.718, 2.724, 2.872], [0.0, 0.0, 2.872], [-1.573, 2.724, 2.872], [-3.146, 5.45, 4.76], [-4.716, 2.726, 4.76], [0.004, -0.001, 4.764], [-1.573, 2.724, 4.761], [-4.713, 4.538, 5.436], [-6.288, 1.818, 5.425], [-1.574, 4.543, 5.424], [-3.147, 1.817, 5.429], [-3.148, 1.818, 7.387], [-1.576, 4.544, 7.378], [-4.706, 4.534, 7.4], [-6.287, 1.816, 7.381], [0.001, -0.003, 7.946], [-3.137, 0.012, 7.98], [-4.719, 2.715, 7.985], [-1.572, 2.727, 7.95], [-6.272, 5.423, 9.824], [-3.125, 0.032, 9.88], [-4.736, 2.691, 9.896], [-1.573, 2.733, 9.827], [-4.695, 4.532, 10.52], [-1.557, 4.546, 10.539], [-6.313, 1.781, 10.602], [-3.132, 1.835, 10.636], [-1.587, 2.745, 12.356], [-0.639, 0.512, 12.626], [-4.027, 3.354, 12.656], [-4.79, 0.012, 12.964], [-2.285, 4.637, 13.298], [-3.085, 1.288, 13.786], [-6.281, 3.997, 13.946], [-0.72, 1.884, 14.325], [-4.565, 2.756, 14.777], [-5.309, 0.591, 15.245], [-2.237, 3.322, 15.249], [-2.98, 0.043, 15.702], [-0.472, 4.544, 16.137], [-1.227, 1.274, 16.6], [-4.434, 4.017, 16.714], [-5.222, 1.832, 17.164], [-2.692, 2.737, 17.453], [-3.467, 0.593, 17.973], [-0.366, 3.322, 18.076], [-1.137, 0.062, 18.57], [-4.941, 4.574, 19.003], [-5.706, 1.286, 19.479], [-2.672, 4.028, 19.302]]}}], "notes_on_the_results": {"notes": ["the search could add or remove atoms at the chemical potentials given, as if from a reservoir, and the interface energy includes what that gained; had the two crystals been their only source, with pure elements left over or the alloy's proportions shifted, the same cells would give 1.77 J/m², or less if those elements reacted in turn"]}, "run_times": ["structure search with the learned potential PET-MAD, 4 runs (104 to 112 atoms): 413 to 580 s each on 16 vCPUs (AMD EPYC, Intel Xeon).", "r²SCAN relaxation in our DFT code, 4 runs (104 to 112 atoms): 245 to 470 s each on 16 vCPUs (AMD EPYC).", "r²SCAN single point in our DFT code (110 atoms): 639 s on 16 vCPUs (AMD EPYC).", "r²SCAN single point in our DFT code, 3 runs (104 to 112 atoms): 62 to 118 s each on 16 vCPUs (AMD EPYC, Intel Xeon)."]}